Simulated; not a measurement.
{"material": "amorphous SiO₂/largely crystalline HfO₂ with an oxide layer of 75% Ga and 25% Tl", "family": "dipole layers between amorphous silica and largely crystalline hafnia", "design": {"dopant": "Tl", "codopant": "Ga", "share": 75}, "added_cations_1e14_per_cm2": {"Ga": 5.44, "Tl": 1.81}, "method": "Learned potentials made this structure. NEP89 quenched the two films, and PET-MAD relaxed them, and then, with every mass set to 25 u, melted the middle of the stack at 5000 K, held it at 3200 K for 4.5 ps, cooled it to 1400 K in 9 ps and then to 100 K, and relaxed it. r²SCAN at 500 eV (PAW, Γ point, dipole correction) then relaxed it for up to 12 steps, towards 0.12 eV/Å. Atoms tagged 0 stayed where the potentials put them, and those tagged 2 moved as one body. The undoped stacks' and crystalline oxides' values were calculated beforehand in the DFT code, with the same PAW files. A threshold shift is the vacuum step of a blank, which is the same stack with a layer of HfO₂, less this stack's.", "check_against_measurements": "This method missed its check: for six elements, differences between mean shifts were 0.32 V off, where 0.25 was allowed and predicting no change gives 0.44. That supports a large change's direction, and not its size. The other quantities are unchecked. No measured shift was compared for Ga. No measured shift was compared for Tl.", "limits": "There is no silicon channel, gate metal or fixed charge, and the layer was put at the interface by hand. The potentials have no explicit long-range electrostatics. PET-MAD's energies favour large dipoles more than r²SCAN's do, so it probably exaggerates differences between layers. The slab's free faces can set its gap. The melt's height is fixed by an assumed volume for each oxide, which the added thickness mostly repeats.", "note": "This is one small glass. Its step scatters from glass to glass by 0.6 to 1.2 V, depending on the layer, so only the mean of many is a prediction. A state's shares are as the DFT code divides it among the atoms, and another division would give other shares.", "zero_of_the_shifts": "The blank only adds HfO₂ to HfO₂, which should shift nothing, yet its vacuum step lies 0.26 ± 0.05 V from that of the stack with no layer, for an unknown cause. So the zero of these shifts is unsure by about that much, and those from the blank were mostly more negative than the measured ones.", "threshold_shift_of_all_cells_V": {"mean": -0.435, "standard_error": 0.077, "cells": 125, "mean_from_the_stack_with_no_layer": -0.174}, "r2SCAN": {"vacuum_step_hafnia_less_silica_eV": -1.13, "slab_gap_eV": 4.068, "highest_filled_state_shares": {"Si": 0.0, "O": 0.74, "Hf": 0.02, "Ga": 0.02, "Tl": 0.22}, "lowest_empty_state_shares": {"Si": 0.03, "O": 0.36, "Hf": 0.23, "Ga": 0.02, "Tl": 0.36}, "threshold_shift_V": -0.891, "largest_force_left_eV_per_angstrom": 0.117, "dopants": {"Ga": {"effective_coordination_number": 4.15, "oxygen_bond_angstrom": 1.863, "share_of_its_oxygens_on_Si": 0.22, "share_of_its_oxygens_on_Hf": 0.61}, "Tl": {"effective_coordination_number": 4.85, "oxygen_bond_angstrom": 2.765, "share_of_its_oxygens_on_Si": 0.27, "share_of_its_oxygens_on_Hf": 0.64}}, "Si_O_Si_bridges": 46, "oxygens_on_one_Si": 4, "O_O_bonds": 0}, "structure_from_the_learned_potentials": {"cell_angstrom": [10.5, 10.5, 29.0], "elements": "Si O O Si O O Si O O O O O O O O O O O Si Si O Si O O O O Si Si O O Si O O Si Si O Si O Si Si O O O O Si Si O O O O O O O Si Si O O O Si Si Si O O Si O O O Si O O O Si O Hf Hf O Hf O O O Hf O O Hf O O O O O O Hf Hf Hf O O O O Hf O Hf Hf O O Hf Hf O O Hf O Hf Hf O Hf O Hf O Hf O O O O O Hf O O Hf O O O Hf O O O O O O O O O O O Hf O Hf O O O Ga Ga Tl Ga O Ga O O O O Tl Ga O Ga O", "tags": "110110010111001001101111011001000100010100000111100100100011011010001010111222122112212221121211222211121221122221121111221122121121211221221112111111111111111111", "positions_angstrom": [[4.149, 9.824, 11.677], [3.645, 6.849, 9.833], [6.627, 9.704, 5.599], [9.448, 1.819, 12.229], [7.747, 6.401, 12.407], [6.718, 4.893, 7.793], [4.509, 2.993, 8.506], [5.888, 2.917, 9.353], [7.6, 8.615, 7.891], [0.238, 0.84, 12.521], [5.3, 5.89, 11.641], [7.124, 9.76, 10.414], [5.556, 5.339, 5.456], [1.045, 4.351, 6.116], [4.142, 9.821, 10.064], [8.348, 3.036, 8.456], [1.243, 9.675, 5.73], [7.434, 4.73, 10.392], [1.115, 6.096, 11.319], [0.204, 8.68, 6.506], [4.172, 8.241, 12.08], [7.052, 10.14, 12.002], [2.796, 0.054, 12.184], [1.04, 7.239, 10.148], [4.457, 6.346, 7.575], [8.087, 0.884, 12.242], [3.96, 6.776, 11.399], [7.862, 9.688, 6.676], [9.864, 2.401, 6.419], [0.928, 4.604, 10.663], [4.021, 10.445, 8.616], [7.293, 3.114, 6.008], [2.915, 6.08, 5.483], [0.692, 3.086, 10.102], [3.371, 5.82, 8.638], [4.822, 3.277, 6.926], [7.117, 3.914, 9.037], [7.262, 8.882, 13.032], [1.555, 5.878, 6.372], [6.853, 6.059, 11.119], [3.652, 4.265, 9.056], [3.831, 10.454, 5.495], [1.917, 5.953, 7.953], [3.85, 1.557, 8.705], [6.113, 4.17, 6.454], [1.428, 0.544, 11.449], [6.851, 7.222, 9.995], [0.081, 6.546, 12.428], [5.478, 0.068, 12.246], [1.891, 1.73, 6.348], [5.171, 9.845, 7.634], [1.738, 1.953, 10.671], [8.015, 0.734, 7.164], [0.844, 2.901, 6.853], [7.629, 7.409, 13.698], [9.223, 9.119, 5.998], [2.683, 10.059, 7.78], [0.941, 3.118, 8.466], [0.277, 8.589, 9.692], [7.694, 8.518, 9.524], [2.395, 0.167, 6.293], [2.629, 6.092, 12.032], [6.555, 6.662, 14.709], [8.362, 2.306, 6.985], [0.919, 9.871, 10.452], [4.749, 7.971, 5.576], [0.517, 7.113, 6.115], [4.431, 6.442, 5.961], [9.216, 8.371, 10.043], [0.293, 8.938, 8.113], [9.772, 2.543, 10.775], [5.069, 9.499, 6.035], [7.58, 7.348, 19.739], [6.487, 2.068, 19.318], [9.15, 0.22, 18.132], [3.687, 9.098, 21.725], [4.804, 7.35, 22.014], [6.169, 0.347, 23.486], [4.96, 9.081, 17.932], [3.685, 5.603, 21.725], [4.802, 0.348, 22.011], [7.398, 6.14, 17.582], [4.761, 5.73, 18.003], [7.468, 9.092, 23.114], [3.687, 2.1, 21.723], [10.273, 7.353, 19.875], [8.937, 5.596, 21.726], [6.213, 2.092, 21.528], [8.612, 0.342, 23.536], [2.677, 2.215, 17.814], [8.927, 7.361, 18.252], [2.219, 9.097, 23.118], [1.106, 5.691, 19.388], [3.363, 3.85, 23.538], [2.356, 7.365, 19.844], [5.177, 3.783, 19.732], [8.612, 3.841, 23.535], [4.802, 3.851, 22.011], [8.617, 7.344, 23.542], [7.464, 2.092, 23.112], [3.685, 0.307, 18.06], [0.041, 2.024, 18.253], [2.49, 0.363, 16.19], [2.216, 2.099, 23.113], [3.688, 7.421, 18.352], [0.92, 3.849, 23.487], [8.938, 9.092, 21.725], [1.15, 9.078, 19.459], [8.468, 4.21, 15.962], [10.056, 7.344, 22.017], [10.052, 3.844, 22.012], [0.967, 9.087, 21.534], [7.467, 5.593, 23.114], [7.562, 0.36, 19.618], [6.426, 9.151, 19.398], [3.368, 7.351, 23.544], [1.52, 2.41, 19.546], [5.07, 7.377, 19.899], [7.66, 3.94, 19.238], [2.275, 0.395, 19.534], [6.215, 9.09, 21.53], [6.175, 7.344, 23.488], [4.178, 3.762, 17.599], [2.466, 4.174, 19.295], [6.17, 3.847, 23.486], [2.216, 5.599, 23.117], [10.418, 8.816, 17.79], [0.963, 2.092, 21.53], [5.741, 4.028, 16.28], [9.215, 3.639, 17.986], [6.214, 5.594, 21.529], [7.879, 9.103, 17.846], [0.965, 5.593, 21.532], [10.422, 3.895, 19.864], [10.182, 0.013, 19.857], [3.362, 0.35, 23.536], [8.936, 2.091, 21.722], [5.175, 1.845, 17.749], [0.925, 7.343, 23.493], [0.921, 0.349, 23.487], [8.018, 1.924, 17.701], [6.336, 5.626, 19.36], [2.454, 9.008, 17.807], [10.052, 0.343, 22.012], [3.082, 4.272, 16.024], [1.394, 8.176, 14.976], [0.459, 5.443, 14.832], [6.957, 5.346, 15.974], [9.83, 3.962, 14.747], [3.882, 6.481, 14.754], [1.174, 9.425, 16.243], [10.087, 5.558, 17.906], [0.169, 7.162, 14.135], [9.317, 2.928, 13.389], [8.958, 7.559, 14.578], [0.448, 3.328, 16.158], [10.372, 0.352, 16.324], [6.648, 1.892, 15.434], [1.209, 1.68, 16.547], [5.022, 0.36, 19.846], [1.471, 5.032, 16.307], [2.049, 6.263, 17.571]]}, "structure_after_r2SCAN": {"cell_angstrom": [10.5, 10.5, 29.0], "elements": "Si O O Si O O Si O O O O O O O O O O O Si Si O Si O O O O Si Si O O Si O O Si Si O Si O Si Si O O O O Si Si O O O O O O O Si Si O O O Si Si Si O O Si O O O Si O O O Si O Hf Hf O Hf O O O Hf O O Hf O O O O O O Hf Hf Hf O O O O Hf O Hf Hf O O Hf Hf O O Hf O Hf Hf O Hf O Hf O Hf O O O O O Hf O O Hf O O O Hf O O O O O O O O O O O Hf O Hf O O O Ga Ga Tl Ga O Ga O O O O Tl Ga O Ga O", "tags": "110110010111001001101111011001000100010100000111100100100011011010001010111222122112212221121211222211121221122221121111221122121121211221221112111111111111111111", "positions_angstrom": [[4.104, 9.826, 11.667], [3.616, 6.856, 9.827], [6.627, 9.704, 5.599], [9.392, 1.802, 12.138], [7.685, 6.406, 12.391], [6.718, 4.893, 7.793], [4.509, 2.993, 8.506], [5.889, 2.916, 9.345], [7.6, 8.615, 7.891], [0.193, 0.861, 12.496], [5.25, 5.876, 11.606], [7.035, 9.747, 10.353], [5.556, 5.339, 5.456], [1.045, 4.351, 6.116], [4.098, 9.815, 10.059], [8.348, 3.036, 8.456], [1.243, 9.675, 5.73], [7.418, 4.722, 10.397], [1.07, 6.091, 11.273], [0.204, 8.68, 6.506], [4.151, 8.242, 12.068], [6.985, 10.145, 11.933], [2.752, 0.039, 12.191], [1.013, 7.228, 10.096], [4.457, 6.346, 7.575], [8.05, 0.859, 12.123], [3.918, 6.777, 11.391], [7.862, 9.688, 6.676], [9.864, 2.401, 6.419], [0.938, 4.583, 10.647], [4.021, 10.445, 8.616], [7.293, 3.114, 6.008], [2.915, 6.08, 5.483], [0.697, 3.069, 10.086], [3.371, 5.82, 8.638], [4.822, 3.277, 6.926], [7.117, 3.914, 9.037], [7.195, 8.895, 12.957], [1.555, 5.878, 6.372], [6.805, 6.051, 11.1], [3.652, 4.265, 9.056], [3.831, 10.454, 5.495], [1.917, 5.953, 7.953], [3.85, 1.557, 8.705], [6.113, 4.17, 6.454], [1.394, 0.54, 11.447], [6.827, 7.202, 9.968], [-0.045, 6.535, 12.298], [5.427, 0.092, 12.211], [1.891, 1.73, 6.348], [5.171, 9.845, 7.634], [1.734, 1.936, 10.664], [8.015, 0.734, 7.164], [0.844, 2.901, 6.853], [7.506, 7.435, 13.655], [9.223, 9.119, 5.998], [2.683, 10.059, 7.78], [0.941, 3.118, 8.466], [0.247, 8.589, 9.688], [7.662, 8.507, 9.513], [2.395, 0.167, 6.293], [2.566, 6.136, 12.027], [6.375, 6.715, 14.604], [8.362, 2.306, 6.985], [0.882, 9.862, 10.46], [4.749, 7.971, 5.576], [0.517, 7.113, 6.115], [4.431, 6.442, 5.961], [9.183, 8.394, 10.047], [0.293, 8.938, 8.113], [9.764, 2.506, 10.691], [5.069, 9.499, 6.035], [7.396, 7.324, 19.507], [6.284, 2.046, 19.068], [8.943, 0.2, 17.887], [3.493, 9.074, 21.476], [4.61, 7.325, 21.765], [5.975, 0.322, 23.237], [4.77, 9.054, 17.691], [3.491, 5.579, 21.476], [4.608, 0.324, 21.762], [7.201, 6.106, 17.37], [4.558, 5.706, 17.774], [7.274, 9.068, 22.866], [3.493, 2.076, 21.474], [10.081, 7.338, 19.625], [8.743, 5.571, 21.477], [6.019, 2.068, 21.279], [8.418, 0.318, 23.288], [2.477, 2.194, 17.562], [8.732, 7.335, 18.011], [2.025, 9.072, 22.87], [0.911, 5.67, 19.152], [3.169, 3.826, 23.289], [2.164, 7.346, 19.619], [4.978, 3.756, 19.483], [8.418, 3.817, 23.286], [4.608, 3.827, 21.762], [8.422, 7.32, 23.294], [7.27, 2.067, 22.863], [3.495, 0.286, 17.823], [-0.169, 1.997, 18.012], [2.292, 0.342, 15.943], [2.022, 2.074, 22.865], [3.497, 7.4, 18.134], [0.726, 3.825, 23.238], [8.744, 9.068, 21.476], [0.955, 9.054, 19.218], [8.275, 4.204, 15.751], [9.862, 7.32, 21.768], [9.858, 3.819, 21.763], [0.773, 9.063, 21.285], [7.273, 5.569, 22.866], [7.365, 0.339, 19.369], [6.237, 9.124, 19.151], [3.174, 7.327, 23.296], [1.311, 2.381, 19.294], [4.883, 7.359, 19.654], [7.46, 3.919, 19.018], [2.081, 0.378, 19.287], [6.021, 9.066, 21.281], [5.981, 7.32, 23.239], [3.983, 3.739, 17.346], [2.257, 4.149, 19.038], [5.976, 3.823, 23.237], [2.022, 5.575, 22.868], [10.232, 8.794, 17.537], [0.769, 2.068, 21.281], [5.581, 3.97, 16.089], [9.008, 3.619, 17.767], [6.02, 5.57, 21.28], [7.682, 9.076, 17.614], [0.77, 5.568, 21.283], [10.224, 3.872, 19.62], [9.987, -0.01, 19.598], [3.168, 0.326, 23.287], [8.742, 2.067, 21.473], [4.979, 1.806, 17.5], [0.731, 7.319, 23.244], [0.727, 0.324, 23.238], [7.817, 1.91, 17.462], [6.141, 5.601, 19.127], [2.267, 8.99, 17.577], [9.858, 0.319, 21.763], [2.927, 4.306, 15.776], [1.259, 8.197, 14.74], [0.29, 5.447, 14.657], [6.75, 5.316, 15.777], [9.664, 3.985, 14.581], [3.657, 6.786, 14.74], [0.978, 9.416, 16.035], [9.888, 5.535, 17.674], [0.007, 7.159, 13.989], [9.174, 2.94, 13.24], [8.826, 7.557, 14.56], [0.286, 3.317, 15.953], [10.165, 0.34, 16.074], [6.475, 1.869, 15.194], [1.014, 1.653, 16.301], [4.827, 0.335, 19.597], [1.308, 5.004, 16.107], [1.845, 6.263, 17.35]]}, "run_times": ["melt and quench of 2 cells with the learned potential PET-MAD, 64 runs (162 atoms): 3,101 to 7,456 s each on 4 vCPUs (AMD EPYC, Intel Xeon).", "r²SCAN relaxation, 126 runs (162 atoms): 112 to 1,014 s each on 16 vCPUs (AMD EPYC, Intel Xeon).", "HSE06 single point, 4 runs (162 atoms): 435 to 557 s each on 16 vCPUs (AMD EPYC)."]}